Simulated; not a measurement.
{"material": "amorphous La₀.₆Ta₀.₄O₁.₁₆N₀.₅ on 4H-SiC", "family": "amorphous insulators on GaN and silicon carbide", "design": {"channel": "4H-SiC", "host": "La", "guest": "Ta", "share": 0.4, "nitrogen": 0.3}, "what": "one periodic stack of amorphous La₀.₆Ta₀.₄O₁.₁₆N₀.₅ and 4H-SiC(0001), with two interfaces", "formula": "La21Ta14C120H24N21O47Si120", "method": "Quenched from the melt with the learned potential PET-MAD, and partly relaxed in r²SCAN with the channel's inner planes held. The barriers use this stack's line-up, HSE06 edges for the channel, and dielectric-dependent PBE0 edges for the vibrating glass. The channel is two mirrored halves, whose backs are capped with hydrogen and face each other across a gap.", "check_against_measurements": {"summary": "Barriers for holes were compared with 18 photoemission values from three groups, mostly of simple oxides on GaN. A change of insulator within one group's values was 0.63 eV off, against 1.03 eV for predicting no change, but among the metal oxides alone it was hardly better than predicting no change. Barriers for electrons failed the same check (1.6 eV off, no better than no change), and oxynitrides, the interface's own dipole and the other properties are unchecked.", "properties": {"barrier for holes": {"bar": "missed, with an error in a change of 0.63 eV, where 0.5 was allowed and predicting no change gives 1.03", "least_change_taken_as_resolved": "0.65 eV"}}, "failed": {"barrier for electrons": "an error in a change of 1.63 eV, against a bar of 0.50 and 1.60 for predicting no change"}}, "known_limit": "Against 12 measured cases on GaN and SiC, ten of this method's conduction edges were within about 0.8 eV, as often high as low. MgO's was about 3 eV too low, and that of an oxide of Al and Ti 1.5 eV too high. So a change in the barrier for electrons between insulators was no better than predicting none.", "caveats": ["By our own rule, a cell is partly crystallised if its cations' strongest Bragg peak is over half a perfect crystal's. Glassy ones have 0.15 to 0.4 of it, and some lie between.", "The hybrid's gaps of these glasses can miss those of real films by about 2 eV either way. Silica's is 9.9 eV against a measured 8.9 (Afanas'ev and Stesmans, 2000), and MgO's barriers on GaN are 2.3 eV for holes and 0.1 for electrons, against a measured 1.2 and 2.8 (Supardan and colleagues, 2019)."], "quench_ps": 13.8, "partly_crystallised": false, "strongest_bragg_peak_of_the_cations": 0.233, "barriers_ev": {"electrons": -0.899, "holes": 1.895}, "r2scan_gap_at_one_k_point_ev": 1.75, "largest_force_left_ev_angstrom": 0.122, "structure_from_learned_potential": {"lattice_angstrom": [[9.228, 5.328, 0.0], [-9.228, 5.328, 0.0], [0.0, 0.0, 46.192]], "sites_fractional": [["Si", 0.0028, 0.505, 0.5943], ["Si", 0.1706, 0.8403, 0.5957], ["Si", 0.9972, 0.0024, 0.5944], ["Si", 0.1641, 0.3357, 0.5945], ["Si", 0.3349, 0.6687, 0.5935], ["Si", 0.3313, 0.1713, 0.5946], ["Si", 0.4961, 0.5018, 0.5928], ["Si", 0.6669, 0.8361, 0.5926], ["Si", 0.5037, 0.9991, 0.5927], ["Si", 0.6586, 0.3292, 0.5933], ["Si", 0.8321, 0.6689, 0.593], ["Si", 0.8334, 0.1743, 0.5936], ["C", 0.1681, 0.6724, 0.5806], ["C", 0.3357, 0.0047, 0.581], ["C", 0.164, 0.1679, 0.5806], ["C", 0.3304, 0.5006, 0.5795], ["C", 0.5007, 0.8328, 0.5789], ["C", 0.4966, 0.3352, 0.5797], ["C", 0.6659, 0.6683, 0.5794], ["C", 0.833, 0.0045, 0.5802], ["C", 0.666, 0.1684, 0.5791], ["C", 0.831, 0.4997, 0.5811], ["C", 0.0011, 0.8362, 0.5807], ["C", 0.0006, 0.3383, 0.5799], ["Si", 0.1668, 0.6679, 0.5394], ["Si", 0.3333, 0.0007, 0.5395], ["Si", 0.1661, 0.1668, 0.5394], ["Si", 0.3324, 0.4998, 0.5389], ["Si", 0.5, 0.833, 0.5385], ["Si", 0.499, 0.3333, 0.5388], ["Si", 0.6665, 0.6669, 0.5386], ["Si", 0.8334, 0.001, 0.5391], ["Si", 0.6666, 0.167, 0.5386], ["Si", 0.833, 0.4998, 0.5393], ["Si", 0.0006, 0.834, 0.5393], ["Si", 0.0004, 0.3344, 0.5391], ["C", 0.1667, 0.5, 0.5253], ["C", 0.3333, 0.8333, 0.5253], ["C", 0.1667, 1.0, 0.5253], ["C", 0.3333, 0.3333, 0.5253], ["C", 0.5, 0.6667, 0.5253], ["C", 0.5, 0.1667, 0.5253], ["C", 0.6667, 0.5, 0.5253], ["C", 0.8333, 0.8333, 0.5253], ["C", 0.6667, 1.0, 0.5253], ["C", 0.8333, 0.3333, 0.5253], ["C", 0.0, 0.6667, 0.5253], ["C", 0.0, 0.1667, 0.5253], ["Si", 0.1667, 0.5, 0.4843], ["Si", 0.3333, 0.8333, 0.4843], ["Si", 0.1667, 1.0, 0.4843], ["Si", 0.3333, 0.3333, 0.4843], ["Si", 0.5, 0.6667, 0.4843], ["Si", 0.5, 0.1667, 0.4843], ["Si", 0.6667, 0.5, 0.4843], ["Si", 0.8333, 0.8333, 0.4843], ["Si", 0.6667, 1.0, 0.4843], ["Si", 0.8333, 0.3333, 0.4843], ["Si", 0.0, 0.6667, 0.4843], ["Si", 0.0, 0.1667, 0.4843], ["C", 0.1667, 0.6667, 0.4706], ["C", 0.3333, 0.0, 0.4706], ["C", 0.1667, 0.1667, 0.4706], ["C", 0.3333, 0.5, 0.4706], ["C", 0.5, 0.8333, 0.4706], ["C", 0.5, 0.3333, 0.4706], ["C", 0.6667, 0.6667, 0.4706], ["C", 0.8333, 0.0, 0.4706], ["C", 0.6667, 0.1667, 0.4706], ["C", 0.8333, 0.5, 0.4706], ["C", 0.0, 0.8333, 0.4706], ["C", 0.0, 0.3333, 0.4706], ["Si", 0.1667, 0.6667, 0.4297], ["Si", 0.3333, 0.0, 0.4297], ["Si", 0.1667, 0.1667, 0.4297], ["Si", 0.3333, 0.5, 0.4297], ["Si", 0.5, 0.8333, 0.4297], ["Si", 0.5, 0.3333, 0.4297], ["Si", 0.6667, 0.6667, 0.4297], ["Si", 0.8333, 0.0, 0.4297], ["Si", 0.6667, 0.1667, 0.4297], ["Si", 0.8333, 0.5, 0.4297], ["Si", 0.0, 0.8333, 0.4297], ["Si", 0.0, 0.3333, 0.4297], ["C", 1.0, 0.5, 0.4162], ["C", 0.1667, 0.8333, 0.4162], ["C", 0.0, 0.0, 0.4162], ["C", 0.1667, 0.3333, 0.4162], ["C", 0.3333, 0.6667, 0.4162], ["C", 0.3333, 0.1667, 0.4162], ["C", 0.5, 0.5, 0.4162], ["C", 0.6667, 0.8333, 0.4162], ["C", 0.5, 1.0, 0.4162], ["C", 0.6667, 0.3333, 0.4162], ["C", 0.8333, 0.6667, 0.4162], ["C", 0.8333, 0.1667, 0.4162], ["Si", 1.0, 0.5, 0.3752], ["Si", 0.1667, 0.8333, 0.3752], ["Si", 0.0, 0.0, 0.3752], ["Si", 0.1667, 0.3333, 0.3752], ["Si", 0.3333, 0.6667, 0.3752], ["Si", 0.3333, 0.1667, 0.3752], ["Si", 0.5, 0.5, 0.3752], ["Si", 0.6667, 0.8333, 0.3752], ["Si", 0.5, 1.0, 0.3752], ["Si", 0.6667, 0.3333, 0.3752], ["Si", 0.8333, 0.6667, 0.3752], ["Si", 0.8333, 0.1667, 0.3752], ["C", 0.1667, 0.6667, 0.3616], ["C", 0.3333, 0.0, 0.3616], ["C", 0.1667, 0.1667, 0.3616], ["C", 0.3333, 0.5, 0.3616], ["C", 0.5, 0.8333, 0.3616], ["C", 0.5, 0.3333, 0.3616], ["C", 0.6667, 0.6667, 0.3616], ["C", 0.8333, 0.0, 0.3616], ["C", 0.6667, 0.1667, 0.3616], ["C", 0.8333, 0.5, 0.3616], ["C", 0.0, 0.8333, 0.3616], ["C", 0.0, 0.3333, 0.3616], ["H", 0.1667, 0.6667, 0.3384], ["H", 0.3333, 0.0, 0.3384], ["H", 0.1667, 0.1667, 0.3384], ["H", 0.3333, 0.5, 0.3384], ["H", 0.5, 0.8333, 0.3384], ["H", 0.5, 0.3333, 0.3384], ["H", 0.6667, 0.6667, 0.3384], ["H", 0.8333, 0.0, 0.3384], ["H", 0.6667, 0.1667, 0.3384], ["H", 0.8333, 0.5, 0.3384], ["H", 0.0, 0.8333, 0.3384], ["H", 0.0, 0.3333, 0.3384], ["Si", 0.0052, 0.5056, 0.999], ["Si", 0.1682, 0.836, 0.0017], ["Si", 0.9957, 0.9987, 0.0015], ["Si", 0.1656, 0.3328, 0.9987], ["Si", 0.3367, 0.6705, 0.9992], ["Si", 0.3241, 0.1629, 0.0006], ["Si", 0.5033, 0.5014, 0.9975], ["Si", 0.6675, 0.8372, 0.9963], ["Si", 0.5003, 0.0112, 0.0002], ["Si", 0.6726, 0.3396, 0.0011], ["Si", 0.8409, 0.6729, 0.9998], ["Si", 0.8346, 0.1704, 0.9994], ["C", 0.1697, 0.6687, 0.0136], ["C", 0.3321, 0.0025, 0.0145], ["C", 0.1629, 0.1679, 0.0143], ["C", 0.3355, 0.5011, 0.0119], ["C", 0.5017, 0.8396, 0.0121], ["C", 0.4984, 0.3326, 0.0123], ["C", 0.669, 0.6694, 0.0117], ["C", 0.8301, 0.0022, 0.0131], ["C", 0.67, 0.1716, 0.014], ["C", 0.8388, 0.506, 0.0139], ["C", 0.0022, 0.836, 0.0149], ["C", 0.0015, 0.3368, 0.0128], ["Si", 0.1671, 0.6665, 0.0545], ["Si", 0.3331, 0.0004, 0.0549], ["Si", 0.166, 0.1672, 0.0547], ["Si", 0.334, 0.5001, 0.0536], ["Si", 0.5007, 0.8345, 0.0536], ["Si", 0.4996, 0.3335, 0.0539], ["Si", 0.6668, 0.6672, 0.0534], ["Si", 0.8319, 0.0002, 0.0541], ["Si", 0.6675, 0.1672, 0.0546], ["Si", 0.8347, 0.5013, 0.0545], ["Si", 0.0001, 0.8334, 0.0551], ["Si", 0.0002, 0.3339, 0.054], ["C", 0.1667, 0.5, 0.068], ["C", 0.3333, 0.8333, 0.068], ["C", 0.1667, 1.0, 0.068], ["C", 0.3333, 0.3333, 0.068], ["C", 0.5, 0.6667, 0.068], ["C", 0.5, 0.1667, 0.068], ["C", 0.6667, 0.5, 0.068], ["C", 0.8333, 0.8333, 0.068], ["C", 0.6667, 1.0, 0.068], ["C", 0.8333, 0.3333, 0.068], ["C", 0.0, 0.6667, 0.068], ["C", 0.0, 0.1667, 0.068], ["Si", 0.1667, 0.5, 0.109], ["Si", 0.3333, 0.8333, 0.109], ["Si", 0.1667, 1.0, 0.109], ["Si", 0.3333, 0.3333, 0.109], ["Si", 0.5, 0.6667, 0.109], ["Si", 0.5, 0.1667, 0.109], ["Si", 0.6667, 0.5, 0.109], ["Si", 0.8333, 0.8333, 0.109], ["Si", 0.6667, 1.0, 0.109], ["Si", 0.8333, 0.3333, 0.109], ["Si", 0.0, 0.6667, 0.109], ["Si", 0.0, 0.1667, 0.109], ["C", 0.1667, 0.6667, 0.1227], ["C", 0.3333, 0.0, 0.1227], ["C", 0.1667, 0.1667, 0.1227], ["C", 0.3333, 0.5, 0.1227], ["C", 0.5, 0.8333, 0.1227], ["C", 0.5, 0.3333, 0.1227], ["C", 0.6667, 0.6667, 0.1227], ["C", 0.8333, 0.0, 0.1227], ["C", 0.6667, 0.1667, 0.1227], ["C", 0.8333, 0.5, 0.1227], ["C", 0.0, 0.8333, 0.1227], ["C", 0.0, 0.3333, 0.1227], ["Si", 0.1667, 0.6667, 0.1635], ["Si", 0.3333, 0.0, 0.1635], ["Si", 0.1667, 0.1667, 0.1635], ["Si", 0.3333, 0.5, 0.1635], ["Si", 0.5, 0.8333, 0.1635], ["Si", 0.5, 0.3333, 0.1635], ["Si", 0.6667, 0.6667, 0.1635], ["Si", 0.8333, 0.0, 0.1635], ["Si", 0.6667, 0.1667, 0.1635], ["Si", 0.8333, 0.5, 0.1635], ["Si", 0.0, 0.8333, 0.1635], ["Si", 0.0, 0.3333, 0.1635], ["C", 1.0, 0.5, 0.177], ["C", 0.1667, 0.8333, 0.177], ["C", 0.0, 0.0, 0.177], ["C", 0.1667, 0.3333, 0.177], ["C", 0.3333, 0.6667, 0.177], ["C", 0.3333, 0.1667, 0.177], ["C", 0.5, 0.5, 0.177], ["C", 0.6667, 0.8333, 0.177], ["C", 0.5, 1.0, 0.177], ["C", 0.6667, 0.3333, 0.177], ["C", 0.8333, 0.6667, 0.177], ["C", 0.8333, 0.1667, 0.177], ["Si", 1.0, 0.5, 0.218], ["Si", 0.1667, 0.8333, 0.218], ["Si", 0.0, 0.0, 0.218], ["Si", 0.1667, 0.3333, 0.218], ["Si", 0.3333, 0.6667, 0.218], ["Si", 0.3333, 0.1667, 0.218], ["Si", 0.5, 0.5, 0.218], ["Si", 0.6667, 0.8333, 0.218], ["Si", 0.5, 1.0, 0.218], ["Si", 0.6667, 0.3333, 0.218], ["Si", 0.8333, 0.6667, 0.218], ["Si", 0.8333, 0.1667, 0.218], ["C", 0.1667, 0.6667, 0.2317], ["C", 0.3333, 0.0, 0.2317], ["C", 0.1667, 0.1667, 0.2317], ["C", 0.3333, 0.5, 0.2317], ["C", 0.5, 0.8333, 0.2317], ["C", 0.5, 0.3333, 0.2317], ["C", 0.6667, 0.6667, 0.2317], ["C", 0.8333, 0.0, 0.2317], ["C", 0.6667, 0.1667, 0.2317], ["C", 0.8333, 0.5, 0.2317], ["C", 0.0, 0.8333, 0.2317], ["C", 0.0, 0.3333, 0.2317], ["H", 0.1667, 0.6667, 0.2549], ["H", 0.3333, 0.0, 0.2549], ["H", 0.1667, 0.1667, 0.2549], ["H", 0.3333, 0.5, 0.2549], ["H", 0.5, 0.8333, 0.2549], ["H", 0.5, 0.3333, 0.2549], ["H", 0.6667, 0.6667, 0.2549], ["H", 0.8333, 0.0, 0.2549], ["H", 0.6667, 0.1667, 0.2549], ["H", 0.8333, 0.5, 0.2549], ["H", 0.0, 0.8333, 0.2549], ["H", 0.0, 0.3333, 0.2549], ["Ta", 0.0036, 0.8297, 0.6542], ["N", 0.9562, 0.2061, 0.7082], ["La", 0.81, 0.4378, 0.6609], ["N", 0.9706, 0.3702, 0.901], ["O", 0.4869, 0.6802, 0.9024], ["O", 0.5071, 0.9548, 0.8788], ["La", 0.2241, 0.8655, 0.8757], ["O", 0.1922, 0.705, 0.9128], ["N", 0.4942, 0.5104, 0.6302], ["O", 0.9635, 0.4619, 0.7266], ["La", 0.4465, 0.086, 0.6595], ["Ta", 0.3676, 0.791, 0.7838], ["N", 0.5105, 0.5347, 0.83], ["N", 0.6637, 0.835, 0.9591], ["La", 0.1008, 0.1044, 0.9307], ["La", 0.0783, 0.0946, 0.7276], ["N", 0.1731, 0.8529, 0.6341], ["O", 0.0608, 0.8599, 0.9103], ["N", 0.865, 0.8907, 0.7547], ["Ta", 0.8411, 0.448, 0.8808], ["N", 0.8556, 0.5452, 0.9158], ["La", 0.0081, 0.6414, 0.8034], ["O", 0.8673, 0.6847, 0.9643], ["La", 0.1995, 0.6665, 0.6631], ["O", 0.18, 0.401, 0.8578], ["O", 0.3315, 0.1823, 0.6303], ["La", 0.4605, 0.1195, 0.7326], ["O", 0.1551, 0.3183, 0.7557], ["O", 0.3875, 0.1225, 0.8884], ["N", 0.0107, 0.514, 0.9606], ["Ta", 0.5921, 0.4291, 0.7736], ["N", 0.4145, 0.2433, 0.7769], ["O", 0.9802, 0.0987, 0.8814], ["O", 0.8404, 0.191, 0.963], ["N", 0.6798, 0.2098, 0.6928], ["O", 0.3388, 0.67, 0.6285], ["N", 0.6046, 0.6078, 0.7602], ["Ta", 0.8177, 0.256, 0.7223], ["O", 0.6698, 0.3933, 0.7415], ["O", 0.0085, 0.5135, 0.6298], ["Ta", 0.3266, 0.0805, 0.8063], ["O", 0.2215, 0.1718, 0.8242], ["O", 0.6501, 0.5277, 0.6804], ["O", 0.9459, 0.5973, 0.8532], ["O", 0.675, 0.2399, 0.9094], ["O", 0.9859, 0.9934, 0.6303], ["La", 0.235, 0.5005, 0.927], ["N", 0.2484, 0.628, 0.7599], ["O", 0.7048, 0.1523, 0.7548], ["N", 0.7845, 0.2431, 0.8565], ["O", 0.5156, 0.9893, 0.6275], ["Ta", 0.146, 0.4631, 0.7329], ["O", 0.3054, 0.3246, 0.9107], ["La", 0.3113, 0.3442, 0.6637], ["Ta", 0.6941, 0.5693, 0.8393], ["N", 0.4851, 0.1194, 0.8307], ["O", 0.1586, 0.3226, 0.9632], ["O", 0.1644, 0.335, 0.6298], ["La", 0.8049, 0.6895, 0.7161], ["O", 0.4037, 0.8982, 0.6995], ["Ta", 0.8395, 0.3468, 0.9417], ["La", 0.8251, 0.04, 0.6632], ["O", 0.9717, 0.1896, 0.8252], ["La", 0.688, 0.6771, 0.9305], ["Ta", 0.5767, 0.1558, 0.8699], ["Ta", 0.7178, 0.7937, 0.7812], ["O", 0.993, 0.4271, 0.7996], ["O", 0.9692, 0.9354, 0.687], ["O", 0.496, 0.0392, 0.9655], ["O", 0.6588, 0.7773, 0.6854], ["La", 0.5007, 0.8777, 0.9351], ["N", 0.6401, 0.4026, 0.8665], ["N", 0.3176, 0.9371, 0.7762], ["O", 0.7264, 0.9156, 0.8159], ["O", 0.1508, 0.8973, 0.8273], ["O", 0.8296, 0.7312, 0.8081], ["O", 0.3083, 0.1644, 0.7028], ["O", 0.673, 0.8317, 0.6286], ["La", 0.4825, 0.7558, 0.7178], ["O", 0.298, 0.1471, 0.9653], ["N", 0.2732, 0.5286, 0.7014], ["O", 0.835, 0.1855, 0.6287], ["La", 0.3662, 0.3215, 0.8647], ["O", 0.3227, 0.7244, 0.8222], ["Ta", 0.6502, 0.6572, 0.6502], ["La", 0.5356, 0.7609, 0.8556], ["La", 0.9582, 0.9635, 0.8365], ["O", 0.3383, 0.673, 0.9637], ["O", 0.7293, 0.4566, 0.8041], ["La", 0.7747, 0.1979, 0.8048], ["O", 0.5116, 0.4949, 0.9615], ["O", 0.9817, 0.9851, 0.9669], ["O", 0.7475, 0.7359, 0.8636], ["O", 0.5549, 0.8431, 0.7694], ["O", 0.6374, 0.3102, 0.6285], ["N", 0.9801, 0.686, 0.6815], ["N", 0.6965, 0.3505, 0.9645], ["La", 0.1917, 0.3901, 0.8054], ["La", 0.4869, 0.2696, 0.9363], ["N", 0.8274, 0.6775, 0.6315], ["Ta", 0.982, 0.265, 0.8678], ["Ta", 0.0353, 0.6986, 0.9371], ["O", 0.1622, 0.8279, 0.9661]]}, "structure_after_r2scan": {"lattice_angstrom": [[9.228, 5.328, 0.0], [-9.228, 5.328, 0.0], [0.0, 0.0, 46.192]], "sites_fractional": [["Si", 0.0031, 0.5022, 0.5939], ["Si", 0.1703, 0.8379, 0.5954], ["Si", 0.9967, 0.0003, 0.5941], ["Si", 0.1632, 0.3329, 0.5938], ["Si", 0.3338, 0.6663, 0.5936], ["Si", 0.3309, 0.1684, 0.5938], ["Si", 0.4948, 0.4987, 0.5928], ["Si", 0.6661, 0.8332, 0.5928], ["Si", 0.5039, 0.9967, 0.5925], ["Si", 0.6577, 0.3266, 0.593], ["Si", 0.8323, 0.6666, 0.5928], ["Si", 0.8331, 0.1716, 0.5936], ["C", 0.1677, 0.6702, 0.5805], ["C", 0.3358, 0.0022, 0.5809], ["C", 0.1636, 0.1655, 0.5803], ["C", 0.3298, 0.4986, 0.5795], ["C", 0.5001, 0.8304, 0.5791], ["C", 0.4962, 0.3332, 0.5795], ["C", 0.6654, 0.6659, 0.5796], ["C", 0.832, 0.002, 0.5803], ["C", 0.666, 0.1663, 0.5791], ["C", 0.8309, 0.4975, 0.5811], ["C", 0.0007, 0.8344, 0.5806], ["C", 0.9998, 0.3355, 0.5797], ["Si", 0.1669, 0.6676, 0.5393], ["Si", 0.3335, 0.0002, 0.5393], ["Si", 0.166, 0.1663, 0.5392], ["Si", 0.3324, 0.4995, 0.5389], ["Si", 0.5, 0.8325, 0.5386], ["Si", 0.499, 0.3331, 0.5387], ["Si", 0.6662, 0.6664, 0.5387], ["Si", 0.8331, 0.0005, 0.5391], ["Si", 0.6667, 0.1665, 0.5386], ["Si", 0.8328, 0.4993, 0.5393], ["Si", 0.0005, 0.8336, 0.5392], ["Si", 0.0001, 0.3338, 0.539], ["C", 0.1667, 0.5, 0.5253], ["C", 0.3333, 0.8333, 0.5253], ["C", 0.1667, 1.0, 0.5253], ["C", 0.3333, 0.3333, 0.5253], ["C", 0.5, 0.6667, 0.5253], ["C", 0.5, 0.1667, 0.5253], ["C", 0.6667, 0.5, 0.5253], ["C", 0.8333, 0.8333, 0.5253], ["C", 0.6667, 1.0, 0.5253], ["C", 0.8333, 0.3333, 0.5253], ["C", 0.0, 0.6667, 0.5253], ["C", 0.0, 0.1667, 0.5253], ["Si", 0.1667, 0.5, 0.4843], ["Si", 0.3333, 0.8333, 0.4843], ["Si", 0.1667, 1.0, 0.4843], ["Si", 0.3333, 0.3333, 0.4843], ["Si", 0.5, 0.6667, 0.4843], ["Si", 0.5, 0.1667, 0.4843], ["Si", 0.6667, 0.5, 0.4843], ["Si", 0.8333, 0.8333, 0.4843], ["Si", 0.6667, 1.0, 0.4843], ["Si", 0.8333, 0.3333, 0.4843], ["Si", 0.0, 0.6667, 0.4843], ["Si", 0.0, 0.1667, 0.4843], ["C", 0.1667, 0.6667, 0.4706], ["C", 0.3333, 0.0, 0.4706], ["C", 0.1667, 0.1667, 0.4706], ["C", 0.3333, 0.5, 0.4706], ["C", 0.5, 0.8333, 0.4706], ["C", 0.5, 0.3333, 0.4706], ["C", 0.6667, 0.6667, 0.4706], ["C", 0.8333, 0.0, 0.4706], ["C", 0.6667, 0.1667, 0.4706], ["C", 0.8333, 0.5, 0.4706], ["C", 0.0, 0.8333, 0.4706], ["C", 0.0, 0.3333, 0.4706], ["Si", 0.1667, 0.6667, 0.4297], ["Si", 0.3333, 0.0, 0.4297], ["Si", 0.1667, 0.1667, 0.4297], ["Si", 0.3333, 0.5, 0.4297], ["Si", 0.5, 0.8333, 0.4297], ["Si", 0.5, 0.3333, 0.4297], ["Si", 0.6667, 0.6667, 0.4297], ["Si", 0.8333, 0.0, 0.4297], ["Si", 0.6667, 0.1667, 0.4297], ["Si", 0.8333, 0.5, 0.4297], ["Si", 0.0, 0.8333, 0.4297], ["Si", 0.0, 0.3333, 0.4297], ["C", 1.0, 0.5, 0.4162], ["C", 0.1667, 0.8333, 0.4162], ["C", 0.0, 0.0, 0.4162], ["C", 0.1667, 0.3333, 0.4162], ["C", 0.3333, 0.6667, 0.4162], ["C", 0.3333, 0.1667, 0.4162], ["C", 0.5, 0.5, 0.4162], ["C", 0.6667, 0.8333, 0.4162], ["C", 0.5, 1.0, 0.4162], ["C", 0.6667, 0.3333, 0.4162], ["C", 0.8333, 0.6667, 0.4162], ["C", 0.8333, 0.1667, 0.4162], ["Si", 1.0, 0.5, 0.3752], ["Si", 0.1667, 0.8333, 0.3752], ["Si", 0.0, 0.0, 0.3752], ["Si", 0.1667, 0.3333, 0.3752], ["Si", 0.3333, 0.6667, 0.3752], ["Si", 0.3333, 0.1667, 0.3752], ["Si", 0.5, 0.5, 0.3752], ["Si", 0.6667, 0.8333, 0.3752], ["Si", 0.5, 1.0, 0.3752], ["Si", 0.6667, 0.3333, 0.3752], ["Si", 0.8333, 0.6667, 0.3752], ["Si", 0.8333, 0.1667, 0.3752], ["C", 0.1667, 0.6667, 0.3616], ["C", 0.3333, 0.0, 0.3616], ["C", 0.1667, 0.1667, 0.3616], ["C", 0.3333, 0.5, 0.3616], ["C", 0.5, 0.8333, 0.3616], ["C", 0.5, 0.3333, 0.3616], ["C", 0.6667, 0.6667, 0.3616], ["C", 0.8333, 0.0, 0.3616], ["C", 0.6667, 0.1667, 0.3616], ["C", 0.8333, 0.5, 0.3616], ["C", 0.0, 0.8333, 0.3616], ["C", 0.0, 0.3333, 0.3616], ["H", 0.1667, 0.6667, 0.3384], ["H", 0.3333, 0.0, 0.3384], ["H", 0.1667, 0.1667, 0.3384], ["H", 0.3333, 0.5, 0.3384], ["H", 0.5, 0.8333, 0.3384], ["H", 0.5, 0.3333, 0.3384], ["H", 0.6667, 0.6667, 0.3384], ["H", 0.8333, 0.0, 0.3384], ["H", 0.6667, 0.1667, 0.3384], ["H", 0.8333, 0.5, 0.3384], ["H", 0.0, 0.8333, 0.3384], ["H", 0.0, 0.3333, 0.3384], ["Si", 0.0045, 0.5015, 0.9995], ["Si", 0.1679, 0.8328, 0.0017], ["Si", 0.9959, 0.996, 0.0017], ["Si", 0.1651, 0.329, 0.999], ["Si", 0.3357, 0.667, 0.9992], ["Si", 0.3242, 0.1596, 0.0008], ["Si", 0.5018, 0.497, 0.9976], ["Si", 0.6675, 0.8339, 0.9964], ["Si", 0.4999, 0.0073, 0.0002], ["Si", 0.6726, 0.3359, 0.0009], ["Si", 0.8413, 0.6694, 1.0], ["Si", 0.8345, 0.1668, 0.0003], ["C", 0.1694, 0.6661, 0.0136], ["C", 0.332, 0.9993, 0.0144], ["C", 0.1632, 0.1649, 0.0143], ["C", 0.3351, 0.4984, 0.0119], ["C", 0.5015, 0.8363, 0.0119], ["C", 0.4987, 0.3297, 0.0122], ["C", 0.6689, 0.6661, 0.0114], ["C", 0.8303, 0.999, 0.0133], ["C", 0.6692, 0.168, 0.014], ["C", 0.8382, 0.5027, 0.0138], ["C", 0.0023, 0.8333, 0.0148], ["C", 0.0015, 0.3337, 0.0131], ["Si", 0.1669, 0.6661, 0.0545], ["Si", 0.3329, 0.9996, 0.0549], ["Si", 0.1659, 0.1666, 0.0547], ["Si", 0.3338, 0.4995, 0.0536], ["Si", 0.5006, 0.834, 0.0536], ["Si", 0.4996, 0.3327, 0.0539], ["Si", 0.6669, 0.6666, 0.0534], ["Si", 0.8318, 0.9995, 0.0542], ["Si", 0.6672, 0.1666, 0.0546], ["Si", 0.8345, 0.5007, 0.0545], ["Si", 0.0002, 0.833, 0.055], ["Si", 0.0004, 0.3335, 0.0542], ["C", 0.1667, 0.5, 0.068], ["C", 0.3333, 0.8333, 0.068], ["C", 0.1667, 1.0, 0.068], ["C", 0.3333, 0.3333, 0.068], ["C", 0.5, 0.6667, 0.068], ["C", 0.5, 0.1667, 0.068], ["C", 0.6667, 0.5, 0.068], ["C", 0.8333, 0.8333, 0.068], ["C", 0.6667, 1.0, 0.068], ["C", 0.8333, 0.3333, 0.068], ["C", 0.0, 0.6667, 0.068], ["C", 0.0, 0.1667, 0.068], ["Si", 0.1667, 0.5, 0.109], ["Si", 0.3333, 0.8333, 0.109], ["Si", 0.1667, 1.0, 0.109], ["Si", 0.3333, 0.3333, 0.109], ["Si", 0.5, 0.6667, 0.109], ["Si", 0.5, 0.1667, 0.109], ["Si", 0.6667, 0.5, 0.109], ["Si", 0.8333, 0.8333, 0.109], ["Si", 0.6667, 1.0, 0.109], ["Si", 0.8333, 0.3333, 0.109], ["Si", 0.0, 0.6667, 0.109], ["Si", 0.0, 0.1667, 0.109], ["C", 0.1667, 0.6667, 0.1227], ["C", 0.3333, 0.0, 0.1227], ["C", 0.1667, 0.1667, 0.1227], ["C", 0.3333, 0.5, 0.1227], ["C", 0.5, 0.8333, 0.1227], ["C", 0.5, 0.3333, 0.1227], ["C", 0.6667, 0.6667, 0.1227], ["C", 0.8333, 0.0, 0.1227], ["C", 0.6667, 0.1667, 0.1227], ["C", 0.8333, 0.5, 0.1227], ["C", 0.0, 0.8333, 0.1227], ["C", 0.0, 0.3333, 0.1227], ["Si", 0.1667, 0.6667, 0.1635], ["Si", 0.3333, 0.0, 0.1635], ["Si", 0.1667, 0.1667, 0.1635], ["Si", 0.3333, 0.5, 0.1635], ["Si", 0.5, 0.8333, 0.1635], ["Si", 0.5, 0.3333, 0.1635], ["Si", 0.6667, 0.6667, 0.1635], ["Si", 0.8333, 0.0, 0.1635], ["Si", 0.6667, 0.1667, 0.1635], ["Si", 0.8333, 0.5, 0.1635], ["Si", 0.0, 0.8333, 0.1635], ["Si", 0.0, 0.3333, 0.1635], ["C", 1.0, 0.5, 0.177], ["C", 0.1667, 0.8333, 0.177], ["C", 0.0, 0.0, 0.177], ["C", 0.1667, 0.3333, 0.177], ["C", 0.3333, 0.6667, 0.177], ["C", 0.3333, 0.1667, 0.177], ["C", 0.5, 0.5, 0.177], ["C", 0.6667, 0.8333, 0.177], ["C", 0.5, 1.0, 0.177], ["C", 0.6667, 0.3333, 0.177], ["C", 0.8333, 0.6667, 0.177], ["C", 0.8333, 0.1667, 0.177], ["Si", 1.0, 0.5, 0.218], ["Si", 0.1667, 0.8333, 0.218], ["Si", 0.0, 0.0, 0.218], ["Si", 0.1667, 0.3333, 0.218], ["Si", 0.3333, 0.6667, 0.218], ["Si", 0.3333, 0.1667, 0.218], ["Si", 0.5, 0.5, 0.218], ["Si", 0.6667, 0.8333, 0.218], ["Si", 0.5, 1.0, 0.218], ["Si", 0.6667, 0.3333, 0.218], ["Si", 0.8333, 0.6667, 0.218], ["Si", 0.8333, 0.1667, 0.218], ["C", 0.1667, 0.6667, 0.2317], ["C", 0.3333, 0.0, 0.2317], ["C", 0.1667, 0.1667, 0.2317], ["C", 0.3333, 0.5, 0.2317], ["C", 0.5, 0.8333, 0.2317], ["C", 0.5, 0.3333, 0.2317], ["C", 0.6667, 0.6667, 0.2317], ["C", 0.8333, 0.0, 0.2317], ["C", 0.6667, 0.1667, 0.2317], ["C", 0.8333, 0.5, 0.2317], ["C", 0.0, 0.8333, 0.2317], ["C", 0.0, 0.3333, 0.2317], ["H", 0.1667, 0.6667, 0.2549], ["H", 0.3333, 0.0, 0.2549], ["H", 0.1667, 0.1667, 0.2549], ["H", 0.3333, 0.5, 0.2549], ["H", 0.5, 0.8333, 0.2549], ["H", 0.5, 0.3333, 0.2549], ["H", 0.6667, 0.6667, 0.2549], ["H", 0.8333, 0.0, 0.2549], ["H", 0.6667, 0.1667, 0.2549], ["H", 0.8333, 0.5, 0.2549], ["H", 0.0, 0.8333, 0.2549], ["H", 0.0, 0.3333, 0.2549], ["Ta", 0.0035, 0.827, 0.6532], ["N", 0.9601, 0.2129, 0.713], ["La", 0.8141, 0.4264, 0.6593], ["N", 0.9682, 0.3502, 0.9009], ["O", 0.4846, 0.6652, 0.9028], ["O", 0.509, 0.9354, 0.8787], ["La", 0.2238, 0.849, 0.8761], ["O", 0.1911, 0.6918, 0.9133], ["N", 0.4912, 0.5028, 0.6305], ["O", 0.9603, 0.4574, 0.7256], ["La", 0.4431, 0.0811, 0.6587], ["Ta", 0.3591, 0.7537, 0.783], ["N", 0.5054, 0.5093, 0.8295], ["N", 0.6625, 0.8286, 0.959], ["La", 0.1015, 0.0925, 0.9312], ["La", 0.0758, 0.0767, 0.7277], ["N", 0.174, 0.8508, 0.6338], ["O", 0.0592, 0.8469, 0.9101], ["N", 0.8644, 0.8677, 0.754], ["Ta", 0.838, 0.4285, 0.8813], ["N", 0.8566, 0.5335, 0.915], ["La", 0.0054, 0.6161, 0.8031], ["O", 0.8685, 0.678, 0.9642], ["La", 0.203, 0.6674, 0.664], ["O", 0.1764, 0.3804, 0.8569], ["O", 0.3304, 0.1761, 0.6296], ["La", 0.4436, 0.0711, 0.7327], ["O", 0.1639, 0.2977, 0.7553], ["O", 0.387, 0.103, 0.8884], ["N", 0.0085, 0.5052, 0.9608], ["Ta", 0.5931, 0.3972, 0.7716], ["N", 0.4175, 0.2094, 0.7755], ["O", 0.9823, 0.0794, 0.8814], ["O", 0.8399, 0.1836, 0.9638], ["N", 0.6824, 0.1874, 0.6911], ["O", 0.3366, 0.6667, 0.6286], ["N", 0.6093, 0.5797, 0.7597], ["Ta", 0.8033, 0.2501, 0.7236], ["O", 0.6799, 0.3662, 0.74], ["O", 0.0104, 0.5091, 0.6295], ["Ta", 0.3255, 0.0523, 0.8058], ["O", 0.2223, 0.1456, 0.8229], ["O", 0.6551, 0.5173, 0.6798], ["O", 0.94, 0.573, 0.8522], ["O", 0.6759, 0.2262, 0.9091], ["O", 0.9844, 0.9895, 0.6301], ["La", 0.2401, 0.4893, 0.9278], ["N", 0.2405, 0.5923, 0.7595], ["O", 0.6907, 0.1259, 0.7544], ["N", 0.7818, 0.2177, 0.8563], ["O", 0.517, 0.9867, 0.6275], ["Ta", 0.1266, 0.4238, 0.7306], ["O", 0.3079, 0.311, 0.9102], ["La", 0.3014, 0.3325, 0.6623], ["Ta", 0.6894, 0.5442, 0.8384], ["N", 0.4822, 0.0915, 0.8305], ["O", 0.1579, 0.3154, 0.9635], ["O", 0.1601, 0.3293, 0.6292], ["La", 0.8125, 0.6695, 0.7155], ["O", 0.3959, 0.8646, 0.7003], ["Ta", 0.8405, 0.3363, 0.9421], ["La", 0.8091, 0.03, 0.6634], ["O", 0.9706, 0.1642, 0.8253], ["La", 0.6873, 0.6666, 0.9318], ["Ta", 0.5771, 0.1359, 0.8696], ["Ta", 0.7167, 0.7685, 0.7803], ["O", 0.9826, 0.3966, 0.7977], ["O", 0.967, 0.9324, 0.686], ["O", 0.4958, 0.0316, 0.9651], ["O", 0.6539, 0.7604, 0.6853], ["La", 0.5005, 0.8709, 0.9349], ["N", 0.6373, 0.3798, 0.8658], ["N", 0.3056, 0.8993, 0.7766], ["O", 0.7227, 0.8917, 0.8146], ["O", 0.147, 0.8721, 0.8279], ["O", 0.8279, 0.7078, 0.8075], ["O", 0.3052, 0.1321, 0.7029], ["O", 0.6726, 0.8253, 0.629], ["La", 0.472, 0.7152, 0.718], ["O", 0.2989, 0.1418, 0.9654], ["N", 0.259, 0.4994, 0.7], ["O", 0.8346, 0.1814, 0.629], ["La", 0.3593, 0.2959, 0.8639], ["O", 0.3142, 0.6791, 0.8208], ["Ta", 0.6501, 0.6467, 0.65], ["La", 0.5287, 0.7331, 0.8558], ["La", 0.9533, 0.9374, 0.8368], ["O", 0.3366, 0.6673, 0.9637], ["O", 0.7228, 0.4312, 0.8031], ["La", 0.7683, 0.1622, 0.8044], ["O", 0.5078, 0.487, 0.9615], ["O", 0.9797, 0.9792, 0.9671], ["O", 0.742, 0.7124, 0.8625], ["O", 0.5477, 0.8086, 0.7682], ["O", 0.6356, 0.306, 0.6283], ["N", 0.9846, 0.684, 0.6809], ["N", 0.6974, 0.3446, 0.964], ["La", 0.1904, 0.3755, 0.8039], ["La", 0.4875, 0.2571, 0.9364], ["N", 0.829, 0.6729, 0.6313], ["Ta", 0.9804, 0.2437, 0.8675], ["Ta", 0.0353, 0.6884, 0.9375], ["O", 0.1618, 0.8218, 0.9659]]}, "definitions": "The barrier for holes is the channel's valence edge less the insulator's, and that for electrons is the insulator's conduction edge less the channel's. By our own rule, the glass's valence edge passes over one filled level for every 20 anions, which in oxides usually puts it 0.2 to 0.7 eV under the highest, and with nitrogen can put it further. Its conduction edge passes over up to as many empty levels that are spread over fewer than ten atoms.", "run_times": ["r²SCAN and HSE06 on the channel's crystal (8 atoms): 8 s on 16 vCPUs (Intel Xeon).", "melt, quench and vibrations of the glass with PET-MAD, 6 runs (93 atoms): 673 to 1,514 s each on 4 vCPUs (AMD EPYC, Intel Xeon).", "r²SCAN relaxation of the glass in the DFT code, 6 runs (93 atoms): 233 to 948 s each on 16 vCPUs (Intel Xeon).", "levels of the glass in the DFT code, once with HSE06 and twice with dielectric-dependent PBE0, 6 runs (93 atoms): 423 to 927 s each on 16 vCPUs (Intel Xeon).", "melt and quench of the insulator on the channel with PET-MAD, 10 runs (271 atoms): 993 to 2,870 s each on 16 vCPUs (AMD EPYC).", "r²SCAN relaxation of the stack in the DFT code, 10 runs (367 atoms): 257 to 875 s each on 16 vCPUs (Intel Xeon)."]}